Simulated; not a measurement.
{"material": "amorphous Si₆₅Al₂₁B₁₄ oxynitride with 53% N", "family": "silicate glasses and oxynitrides", "design": {"base": "Si", "second": "B", "second_percent": 14, "third": "Al", "third_percent": 21, "fourth": null, "fourth_percent": 0, "nitrogen": 53}, "nominal_atomic_percent": {"Al": 8.6, "B": 5.73, "N": 31.3, "O": 27.76, "Si": 26.61}, "method": "One cell of this glass, which learned potentials quenched from the melt and DFT then relaxed. One cell's values scatter about the glass's. Springs kept the hot anions from pairing. So fast a quench leaves more disorder than a real glass has, and the composition may really crystallise or unmix. VASP then calculated the cells in r²SCAN+rVV10 at one k-point, without spin. A cell counts as relaxed if no force is over 0.15 eV/Å. A learned potential proposes how the ions follow a strain or a field, and directions in which it slides are pinned. That can leave one cell's modulus a fifth too high. The moduli are Voigt's averages, an upper bound. Neighbours are counted within 1.32 times the cation's usual distance to its three nearest anions, and their means are over the cations. The mean bond length averages each kind of bond's median. The formation energy is from the elements' crystals and molecules, whose runs had their own cutoff and k-meshes, with no correction. The electrons' responses are plain r²SCAN's. The spectrum is of independent electrons on a finer mesh, with the empty bands raised by HSE06's shift. Tauc's line is fitted where α is 30,000 to 200,000 per cm, and no gap is given where it ends well below the cells' lowest transitions. The index is at 633 nm, from ε∞ in a finite field, with that spectrum's dispersion.", "check_against_measurements": {"summary": "Against measurements on dense films and bulk glasses of oxides and oxynitrides, this method's mean error, and its root-mean-square error in a change, were: density 1% low and 5% (45 cases); Young's modulus 18% low and 21% (29 cases); index 1% high and 3% (34 cases); dielectric constant κ 3% low and 37% (76 cases); Tauc gap 13% low and 23% (31 cases, and 1 with no value). Over amorphous materials of all sorts, they were 1% high and 2% for 50 bond lengths, and 1% high and 13% for 53 coordination numbers. No formation energy or thermal conductivity was compared.", "properties": {"density": {"bar": "met", "least_change_taken_as_resolved": "12%"}, "Young's modulus": {"bar": "missed, with an error in a change of 21% (23% among films), against a bar of 11% and 64% for predicting no change", "least_change_taken_as_resolved": "26%"}, "refractive index": {"bar": "missed, with an error in a change of 4.1% among films, against a bar of 3.5% and 19% for predicting no change", "least_change_taken_as_resolved": "7%"}, "dielectric constant κ": {"bar": "missed, with an error in a change of 37% (45% among films), against a bar of 15% and 90% for predicting no change", "least_change_taken_as_resolved": "45%"}, "Tauc gap": {"bar": "missed, with an error in a change of 23%, against a bar of 9% and 39% for predicting no change", "least_change_taken_as_resolved": "26%"}, "mean bond length": {"bar": "missed, with an error in a change of 2.7% among films, against a bar of 2% and 22% for predicting no change", "least_change_taken_as_resolved": "4%"}, "mean coordination number": {"bar": "missed, with an error in a change of 13% (15% among films), against a bar of 10% and 69% for predicting no change", "least_change_taken_as_resolved": "17%"}}}, "atoms_in_the_cell": {"Al": 9, "B": 6, "N": 31, "O": 28, "Si": 26}, "density_g_per_cm3": 2.702, "youngs_modulus_gpa": 142.149, "mean_coordination": 3.902, "mean_bond_length_angstrom": 1.705, "formation_energy_ev_per_atom": -1.873, "bulk_modulus_gpa": 105.864, "shear_modulus_gpa": 55.692, "failures": [], "structure_from_the_learned_potential": {"cubic_cell_side_angstrom": 10.583, "positions_angstrom": {"Al": [[9.797, 7.724, 7.651], [9.88, 9.977, 5.581], [9.296, 7.355, 4.818], [10.16, 5.786, 10.492], [10.069, 3.488, 1.525], [2.059, 10.07, 9.859], [4.484, 9.329, 1.233], [3.059, 5.196, 4.539], [6.625, 8.622, 4.807]], "B": [[6.532, 7.918, 1.994], [1.404, 1.743, 6.175], [5.902, 6.287, 6.429], [9.352, 5.251, 6.611], [1.915, 6.596, 6.963], [8.521, 6.581, 2.298]], "N": [[7.777, 0.901, 2.854], [8.387, 9.021, 4.619], [5.745, 2.856, 3.08], [2.641, 9.447, 5.377], [0.641, 0.546, 6.707], [10.58, 10.306, 9.792], [2.769, 9.086, 0.616], [2.807, 1.469, 6.517], [9.719, 3.254, 3.292], [3.903, 6.368, 9.786], [7.06, 9.211, 2.269], [8.807, 6.573, 0.922], [3.976, 1.173, 4.164], [5.643, 2.716, 6.039], [7.093, 6.753, 2.683], [2.079, 1.366, 10.131], [3.606, 2.854, 1.788], [5.542, 4.684, 0.649], [5.173, 0.453, 1.547], [9.672, 9.7, 1.784], [6.024, 6.941, 5.152], [9.363, 9.542, 7.36], [1.45, 4.898, 3.798], [9.958, 0.517, 3.987], [9.828, 1.896, 8.871], [9.024, 6.626, 6.434], [5.419, 7.761, 1.116], [4.825, 4.226, 8.381], [1.686, 7.616, 3.082], [10.54, 1.736, 1.248], [7.09, 3.266, 8.814]], "O": [[9.44, 4.021, 10.368], [3.764, 9.223, 3.003], [2.589, 5.599, 7.586], [0.978, 7.393, 7.4], [4.917, 6.733, 7.267], [0.296, 5.095, 1.495], [7.948, 2.278, 5.035], [4.667, 5.326, 3.314], [0.917, 2.659, 5.338], [8.181, 8.79, 10.051], [6.62, 5.155, 6.716], [1.568, 10.398, 2.642], [1.157, 6.255, 9.966], [2.567, 9.722, 8.221], [0.2, 8.431, 5.099], [3.453, 3.782, 5.33], [9.468, 6.531, 3.283], [9.327, 6.761, 9.111], [2.683, 5.863, 1.519], [7.815, 0.461, 0.258], [4.689, 2.309, 10.085], [9.983, 4.655, 5.559], [2.525, 4.011, 10.218], [6.653, 6.592, 9.674], [2.38, 6.723, 5.55], [7.055, 4.588, 4.294], [5.389, 9.739, 5.087], [9.223, 4.431, 7.747]], "Si": [[6.577, 3.053, 4.599], [8.865, 1.852, 3.762], [0.365, 1.436, 10.204], [0.092, 0.411, 2.384], [4.08, 5.722, 8.234], [4.866, 4.028, 2.12], [1.346, 5.928, 2.489], [2.24, 8.987, 2.19], [6.852, 0.273, 1.591], [0.23, 3.875, 4.455], [8.49, 9.874, 3.107], [3.162, 2.574, 0.096], [6.252, 5.902, 3.86], [3.965, 10.068, 4.446], [4.571, 1.658, 2.626], [1.744, 8.088, 4.769], [2.52, 5.636, 10.491], [10.095, 0.276, 8.097], [6.113, 3.749, 7.375], [5.632, 3.601, 9.781], [8.099, 7.188, 10.114], [5.361, 6.395, 0.105], [8.853, 3.361, 8.903], [3.994, 2.29, 5.558], [9.071, 9.935, 0.18], [2.284, 10.409, 6.815]]}}, "structure_relaxed_by_dft": {"cubic_cell_side_angstrom": 10.568, "positions_angstrom": {"Al": [[9.767, 7.703, 7.631], [9.855, 9.957, 5.567], [9.284, 7.343, 4.802], [10.139, 5.778, 10.473], [10.065, 3.486, 1.524], [2.062, 10.046, 9.841], [4.479, 9.322, 1.232], [3.063, 5.189, 4.541], [6.618, 8.606, 4.85]], "B": [[6.523, 7.922, 1.983], [1.409, 1.736, 6.161], [5.894, 6.263, 6.431], [9.333, 5.246, 6.601], [1.898, 6.573, 6.954], [8.512, 6.577, 2.294]], "N": [[7.762, 0.912, 2.842], [8.37, 9.002, 4.604], [5.729, 2.86, 3.084], [2.644, 9.434, 5.367], [0.638, 0.538, 6.693], [0.004, 10.284, 9.769], [2.762, 9.068, 0.616], [2.812, 1.461, 6.517], [9.703, 3.26, 3.288], [3.887, 6.358, 9.768], [7.063, 9.214, 2.228], [8.788, 6.567, 0.915], [3.956, 1.177, 4.157], [5.644, 2.695, 6.035], [7.085, 6.763, 2.686], [2.078, 1.358, 10.107], [3.593, 2.858, 1.787], [5.528, 4.682, 0.651], [5.161, 0.462, 1.541], [9.679, 9.685, 1.774], [6.023, 6.926, 5.162], [9.336, 9.52, 7.343], [1.465, 4.872, 3.781], [9.93, 0.506, 3.973], [9.813, 1.885, 8.85], [8.983, 6.612, 6.414], [5.41, 7.755, 1.109], [4.814, 4.211, 8.373], [1.679, 7.607, 3.077], [10.531, 1.736, 1.243], [7.077, 3.25, 8.816]], "O": [[9.435, 4.006, 10.353], [3.771, 9.205, 2.998], [2.565, 5.57, 7.572], [0.96, 7.379, 7.375], [4.9, 6.704, 7.262], [0.29, 5.096, 1.49], [7.945, 2.279, 5.036], [4.657, 5.326, 3.326], [0.926, 2.635, 5.303], [8.16, 8.785, 10.037], [6.613, 5.125, 6.712], [1.584, 10.396, 2.653], [1.147, 6.262, 9.953], [2.564, 9.694, 8.207], [0.201, 8.418, 5.092], [3.466, 3.789, 5.356], [9.471, 6.526, 3.274], [9.308, 6.754, 9.094], [2.684, 5.847, 1.521], [7.827, 0.486, 0.247], [4.672, 2.301, 10.073], [10.012, 4.649, 5.577], [2.5, 4.007, 10.198], [6.637, 6.58, 9.646], [2.383, 6.708, 5.535], [7.058, 4.586, 4.281], [5.392, 9.74, 5.079], [9.195, 4.423, 7.737]], "Si": [[6.569, 3.056, 4.597], [8.852, 1.858, 3.754], [0.367, 1.435, 10.185], [0.103, 0.413, 2.379], [4.056, 5.698, 8.224], [4.851, 4.031, 2.122], [1.344, 5.92, 2.489], [2.237, 8.975, 2.187], [6.843, 0.287, 1.573], [0.241, 3.87, 4.449], [8.484, 9.862, 3.096], [3.144, 2.572, 0.098], [6.254, 5.904, 3.858], [3.963, 10.059, 4.437], [4.559, 1.664, 2.623], [1.747, 8.079, 4.763], [2.508, 5.631, 10.476], [10.074, 0.265, 8.082], [6.103, 3.725, 7.375], [5.617, 3.593, 9.777], [8.078, 7.18, 10.095], [5.346, 6.391, 0.099], [8.839, 3.347, 8.889], [3.993, 2.283, 5.557], [9.066, 9.92, 0.179], [2.283, 10.39, 6.805]]}}, "run_times": ["melt and quench on the learned potential PET-MAD-S 1.6 (with VASP's single points, to correct its pressure), 6 runs (98 to 103 atoms): 6,267 to 7,781 s each on 4 vCPUs (AMD EPYC).", "r²SCAN+rVV10 relaxation in VASP, 6 runs (98 to 103 atoms): 203 to 664 s each on 16 vCPUs (AMD EPYC, Intel Xeon).", "r²SCAN response to a field in VASP, 4 runs (98 to 100 atoms): 437 to 1,081 s each on 16 vCPUs (AMD EPYC, Intel Xeon).", "r²SCAN+rVV10 force constants in VASP, 4 runs (98 to 100 atoms): 645 to 1,081 s each on 16 vCPUs (AMD EPYC).", "r²SCAN+rVV10 elastic constants in VASP, 6 runs (98 to 103 atoms): 581 to 1,030 s each on 16 vCPUs (AMD EPYC, Intel Xeon).", "HSE06 levels in VASP, 4 runs (98 to 100 atoms): 125 to 194 s each on 16 vCPUs (AMD EPYC).", "r²SCAN optical spectrum in VASP, 4 runs (98 to 100 atoms): 457 to 565 s each on 16 vCPUs (AMD EPYC)."]}